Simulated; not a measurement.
{"formula": "ZnSe", "space_group": "P6_3mc", "property": "surface energy and band edges", "of": {"face": "(1 1 -2 0)", "termination": "ZnSe, with ZnSe at 2.00 Å beneath it as cut"}, "method": {"name": "r²SCAN on a slab, with HSE06 for the band edges that are marked so", "program": "dft", "known_error": "In our tests on ten faces, ionisation energies were on average 0.4 eV off in HSE06 and 0.8 in r²SCAN, and up to 1.1 and 1.7 too low (MgO), and seven faces' affinities 0.3 and 0.4 eV off on average, and up to 0.9 and 1.2; the surface energy is untested."}, "notes": ["The cut breaks 8.8 Zn–Se (2.45 Å) bonds per nm², for the two new faces together.", "The slab is bare and stoichiometric. A learned potential (PET-OMat) chose its cut and starting positions, from which r²SCAN relaxed it, with its middle held. A reconstruction may have been missed.", "The remaining notes are on the crystal's structure and ground state.", "The gap in r²SCAN is typically 20 to 30% too narrow, by our tests."], "structure": {"cell": {"a": 4, "c": 6.57}, "sites": [["Zn", "2b", "1/3", "2/3", 0], ["Se", "2b", "1/3", "2/3", 0.374]], "relaxed_in": "r²SCAN", "starting_structure": "a measured one from the Crystallography Open Database", "slab": {"atoms": 40, "thickness_A": 20.0, "surface_cell": {"a": 6.57, "b": 6.93, "gamma": 90.0}}}, "values": {"surface_energy_J_per_m2": 0.37, "ionisation_energy_eV": 5.89, "electron_affinity_eV": 3.97, "ionisation_energy_hse06_eV": 6.24, "electron_affinity_hse06_eV": 3.78, "gap_at_face_eV": 1.92, "tensile_surface_stress_averaged_over_directions_N_per_m": 0.2, "outer_atoms_move_out_from_slab_middle_A": {"Zn": -0.49, "Se": 0.14}}, "measured": ["Measured on ZnSe (F-43m): electron affinity 3.9 eV.", "Measured on ZnSe (F-43m): electron affinity 4.09 eV (300 K).", "Measured on ZnSe (F-43m): ionisation energy 6.7 eV (approximate value).", "Measured on ZnSe (F-43m): ionisation energy 6.82 eV (vacuum-cleaved surface).", "Measured on ZnSe (phase not stated): ionisation energy 6.82 eV (photothreshold).", "Measured on ZnSe (F-43m): surface energy 0.6 J/m² ((110) face, fracture energy, fracture experiments)."], "ground_state": {"method": "r²SCAN", "program": "dft", "energy_above_hull_meV_per_atom": 0, "magnetic_order": "none"}, "run_times": {"this_property": ["The learned potential PET-OMat, first guess at the structure, which DFT may not use (4 atoms): 8 s on 4 vCPUs (Intel Xeon).", "The learned potential PET-OMat, screening and relaxations of candidate slabs, 3 runs (at most 128 atoms): from 30 s (1 face) to 2.8 min (12 faces) on 16 vCPUs (AMD EPYC), summing to 3.9 min.", "r²SCAN relaxation in a fixed cell, 5 runs (cell with vacuum): from 16 s (28 atoms, 9 k-points, 3 steps) to 38 s (48 atoms, 6 k-points, 4 steps) on 16 vCPUs (AMD EPYC), summing to 1.9 min.", "r²SCAN relaxation in a fixed cell (16 atoms, 12 k-points, cell with vacuum, 4 steps): 20 s on 4 vCPUs (AMD EPYC).", "r²SCAN single point, 10 runs: from 7 s (4 atoms, 144 k-points) to 61 s (32 atoms, 8 k-points, cell with vacuum) on 4 vCPUs (AMD EPYC), summing to 4.3 min.", "r²SCAN single point, 2 runs (cell with vacuum): 25 s (40 atoms, 12 k-points) and 37 s (48 atoms, 8 k-points) on 16 vCPUs (AMD EPYC).", "r²SCAN single point with band energies, 3 runs (cell with vacuum): from 37 s (24 atoms, 20 k-points, bands at 26 k-points) to 64 s (48 atoms, 8 k-points, bands at 14 k-points) on 16 vCPUs (AMD EPYC), summing to 2.5 min.", "r²SCAN single point with band energies, 2 runs (4 atoms, bands at 1 k-point): 4 s (100 k-points) and 5 s (144 k-points) on 4 vCPUs (AMD EPYC).", "HSE06 single point (4 atoms, 144 k-points): 10 s on 16 vCPUs (AMD EPYC).", "HSE06 single point, 3 runs (cell with vacuum): from 69 s (16 atoms, 6 k-points) to 13 min (32 atoms, 4 k-points) on 16 vCPUs (AMD EPYC), summing to 19 min.", "Together these used 7.9 vCPU-hours.", "These runs were for 3 cuts of its faces together."]}}